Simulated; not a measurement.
{"formula": "MgTiO3", "space_group": "P-1", "property": "lattice thermal conductivity", "of": {"temperature_K": 300}, "method": {"name": "the phonons' Boltzmann equation with three-phonon, four-phonon and isotope scattering, and wave-like tunnelling between branches, on forces from r²SCAN", "program": "The DFT code, phono3py 4.13 and FourPhonon 1.3, with our own scripts for the force constants", "known_error": "In our test of r²SCAN near 300 K on 44 crystals that are bonded in three dimensions, it lay typically 13% above single crystals' measured values and 50% above polycrystals', and one in ten was off by a factor of 2."}, "notes": ["The conductivity is a mean over directions, for the perfect lattice as it is at 0 K, whether or not that survives to this temperature.", "The force constants were fitted to the forces in 142 randomly displaced supercells, with Born charges found by perturbation theory with r²SCAN.", "The strongest bonds set the cubic forces' share, which says little of a loosely held atom.", "The carriers' medians are weighted by the heat that each mode carries, and that of the free path needn't be the product of the other two. These medians follow whichever modes still carry the heat, so more scattering can raise them.", "The carriers' speed along a direction is only its part that way, and the figures that name no direction are of the mean.", "Branches are counted from the lowest at each wavevector.", "The phonons' mesh has 1,089 wavevectors, and a listed mode's share of the heat is that of all its equivalent wavevectors together. The modes nearest Γ also stand for the longer waves that the mesh misses, so their shares, and those of the lowest frequencies, depend on the mesh.", "Tunnelling between branches is in the conductivity, and is left out of the shares of the heat and of the medians.", "The crystal is taken as perfectly ordered, and any mixing of its elements on one kind of site, as in a solid solution, would usually lower the conductivity, and greatly if their masses differ widely.", "An element's sites are numbered in the order in which the structure lists them.", "Wavevectors q are in the reciprocal axes of the conventional cell.", "The remaining notes are on the crystal's structure and ground state.", "In a wide-gap oxide of Ti, V, Nb, Ta, Mo or W, the gap in r²SCAN is typically 0 to 15% below the measured edge of absorption, by our tests."], "caution": "The crystal's structure or ground state is in some doubt; see the notes after the results.", "structure": {"cell": {"a": 5.421, "b": 5.466, "c": 5.714, "alpha": 64.89, "beta": 70.92, "gamma": 71.89}, "sites": [["Mg", "2i", 0.0772, 0.451, 0.2457], ["Ti", "2i", 0.4127, 0.7496, 0.5756], ["O", "2i", 0.1643, 0.6852, 0.8716], ["O", "2i", 0.267, 0.5415, 0.4539], ["O", "2i", 0.3466, 0.1049, 0.3417]], "relaxed_in": "r²SCAN", "starting_structure": "a calculated one from the Alexandria database"}, "values": {"conductivity_W_per_m_K": 13, "conductivity_by_axis_W_per_m_K": {"a": 18, "b": 16, "c": 10}, "principal_conductivities_W_per_m_K": [8.2, 11, 21], "isotopically_pure_conductivity_W_per_m_K": 13, "conductivity_in_100_nm_grains_W_per_m_K": 7.8, "conductivity_by_axis_within_one_100_nm_grain_W_per_m_K": {"a": 11, "b": 9.1, "c": 5.5}, "frequency_below_which_heat_is_carried_in_100_nm_grains_cm-1": {"50%": 97, "90%": 282}, "percent_of_heat_by_the_lowest_three_branches_in_100_nm_grains": 75, "lattice_thermal_diffusivity_mm2_per_s": 6.4, "isochoric_heat_capacity_MJ_per_m3_K": 2.1, "heat_carriers": {"median_free_path_nm": 58, "median_speed_km_per_s": 3.7, "median_lifetime_ps": 14, "percent_of_heat_capacity_that_carries_half_the_heat": 1.2}, "heat_carriers_along_the_best_direction": {"median_speed_km_per_s": 3.5, "median_lifetime_ps": 12, "percent_of_heat_capacity_that_carries_half_the_heat": 0.83}, "heat_carriers_along_the_worst_direction": {"median_speed_km_per_s": 2.2, "median_lifetime_ps": 14, "percent_of_heat_capacity_that_carries_half_the_heat": 0.76}, "frequency_below_which_heat_is_carried_cm-1": {"50%": 70, "90%": 201}, "percent_of_heat_by_frequency_cm-1": {"0 to 50": 34, "50 to 100": 35, "100 to 150": 15, "150 to 200": 6, "200 to 250": 3, "250 to 300": 2, "300 to 350": 1, "over 350": 4}, "percent_of_heat_by_branch": {"1": 29, "2": 30, "3": 26, "4": 3, "5": 2, "6": 2, "7 to 30": 9}, "modes_that_carry_the_most_heat": [{"branch": 3, "at": "q = (0, 1/11, 0)", "equivalent_wavevectors": 2, "frequency_cm-1": 45, "speed_km_per_s": 8.0, "lifetime_ps": 53, "percent_of_heat": 2.5}, {"branch": 2, "at": "q = (1/11, 0, 0)", "equivalent_wavevectors": 2, "frequency_cm-1": 21, "speed_km_per_s": 4.0, "lifetime_ps": 210, "percent_of_heat": 2.3}, {"branch": 1, "at": "q = (0, 1/11, 0)", "equivalent_wavevectors": 2, "frequency_cm-1": 20, "speed_km_per_s": 3.5, "lifetime_ps": 230, "percent_of_heat": 2.0}, {"branch": 3, "at": "q = (1/11, 0, 0)", "equivalent_wavevectors": 2, "frequency_cm-1": 47, "speed_km_per_s": 8.2, "lifetime_ps": 39, "percent_of_heat": 1.8}, {"branch": 1, "at": "q = (1/11, 1/11, 1/9)", "equivalent_wavevectors": 2, "frequency_cm-1": 33, "speed_km_per_s": 4.2, "lifetime_ps": 120, "percent_of_heat": 1.7}, {"branch": 3, "at": "q = (0, 1/11, 1/9)", "equivalent_wavevectors": 2, "frequency_cm-1": 46, "speed_km_per_s": 6.6, "lifetime_ps": 45, "percent_of_heat": 1.5}, {"branch": 2, "at": "q = (0, 1/11, 0)", "equivalent_wavevectors": 2, "frequency_cm-1": 24, "speed_km_per_s": 4.3, "lifetime_ps": 100, "percent_of_heat": 1.4}, {"branch": 2, "at": "q = (1/11, 1/11, 1/9)", "equivalent_wavevectors": 2, "frequency_cm-1": 35, "speed_km_per_s": 4.4, "lifetime_ps": 86, "percent_of_heat": 1.3}], "heat_capacity_weighted_anharmonic_linewidth_percent_of_frequency": 1.9, "cubic_forces_at_classical_thermal_displacements_percent_of_harmonic": 15, "four_phonon_percent_of_heat_carrying_phonons_scattering": 7, "tunnelling_percent_of_conductivity": 3}, "measured": ["Measured on MgTiO3 (R-3): thermal conductivity 7.53 W/(m K) (commercial dielectric ceramic grade).", "Measured on MgTiO3 (R-3): thermal conductivity 6.7 W/(m K) (ceramic, 298 K, 1.7% porosity)."], "ground_state": {"method": "r²SCAN", "program": "dft", "energy_above_hull_meV_per_atom": 134, "magnetic_order": "none"}, "notes_on_the_results": {"notes": ["The direction of the lowest principal value lies 35° from c.", "The conductivity would be 8% higher without four-phonon scattering, and 1% lower in the relaxation-time approximation.", "Our own correction for the longest sound waves, which phono3py's mesh samples poorly, gives 12% of the conductivity.", "The grains' walls are taken to scatter every phonon. The conductivity in grains includes 0.37 W/(m K) of tunnelling, which was calculated again with the walls' scattering added to the modes' widths. The values by axis within one grain include tunnelling.", "By the fitted force constants, the lowest optical mode at Γ is 143 cm⁻¹, with 50% of its kinetic energy on O (32% on O1 and 16% on O3), 35% on Ti and 15% on Mg; and the lowest mode of the waves that double the cell, at q = (0, 0, 1/2), is 39 cm⁻¹, with 43% of its kinetic energy on Ti, 40% on O (18% on O3 and 16% on O2) and 18% on Mg. Under 40 cm⁻¹ the fit can be off by tens of cm⁻¹, and can hide a weak instability. A mode can be low because its atoms are heavy, so these shares needn't show which atom is held most loosely.", "A separate calculation of its harmonic spectrum, by frozen waves, found no imaginary mode at its own wavevectors.", "The remaining notes are on the crystal's structure and ground state.", "The crystal lies 134 meV per atom above another structure of this formula, a measured one (COD 9003758) in space group R-3."]}, "run_times": {"this_property": ["Drawing of randomly displaced supercells: 1 s on 4 vCPUs (AMD EPYC).", "r²SCAN single point, 20 runs (50 atoms): from 5 s (2×2×2 k-mesh) to 15 s (9 k-points) on 16 vCPUs, summing to 3.5 min.", "r²SCAN single point, 126 runs: from 5 s (30 atoms, 6 k-points) to 46 s (40 atoms, 12 k-points) on 4 vCPUs, summing to 50 min.", "r²SCAN DFPT permittivity and Born charges with their ground state (10 atoms, 80 k-points, further k-points of its own for the field's response): 12 s on 16 vCPUs (Intel Xeon).", "phono3py and FourPhonon, phonon Boltzmann transport with three-phonon scattering and randomly sampled four-phonon processes, after a fit of force constants to given forces (10 atoms, 1,089 three-phonon q-points): 15 min on 16 vCPUs (AMD EPYC).", "Together these used 8.4 vCPU-hours."]}}